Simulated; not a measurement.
{"formula": "Nb4AuC2Se", "space_group": "P-6m2", "property": "optical response and colour of a metal", "method": {"name": "r²SCAN", "program": "dft", "known_error": "In our tests on 21 metals, its reflectance near 633 nm missed the measured one by 4 percentage points in the median, but by 19 to 28 in copper, TiN and AuAl₂, and in an earlier test by 38 in VN."}, "notes": ["The spectrum is that of independent particles, without local fields or spin–orbit coupling. The free electrons' damping isn't calculated, but taken as 0.1 eV. The transitions between bands are smeared by 0.1 eV, and their lifetimes, which would smooth peaks and dips, are left out.", "A reflectance is a flat surface's at normal incidence, and the colour is that of its mirror reflection in daylight. They and ε are means over polarisations. The film is free-standing and has that mean ε, and the sunlight is AM1.5G. The sphere is far smaller than the wavelength, and a value for a range is a mean over photon energy.", "The lowest plasmon is taken as the first energy at which ε₁ rises through zero with an ε₂ under 2, or under 5 if that zero is sharp. The strongest peak of energy loss can lie far higher. Over 8 eV ε₁ often grazes zero, so the plasmon can be many eV wide, and another zero could have counted. Its energy hasn't been tested against measurement."], "structure": {"cell": {"a": 3.288, "c": 12.697}, "sites": [["Nb", "2g", 0, 0, 0.3487], ["Nb", "2h", "1/3", "2/3", 0.1724], ["Au", "1a", 0, 0, 0], ["C", "2i", "2/3", "1/3", 0.2576], ["Se", "1d", "1/3", "2/3", 0.5]], "relaxed_in": "r²SCAN", "starting_structure": "a calculated one from the Open Quantum Materials Database"}, "values": {"unscreened_plasma_energy_of_free_electrons_eV": 3.41, "least_unscreened_plasma_energy_over_polarisations_eV": 2.4, "polarisation_of_plasmon_and_onset": "across c", "lowest_plasmon_eV": 20.0, "interband_onset_eV": null, "reflectance_percent": {"450 nm": 50, "550 nm": 51, "633 nm": 53, "650 nm": 54}, "permittivity_at_633_nm": {"ε1": -0.55, "ε2": 19}, "interband_ε2": {"0.5 eV": 47, "0.75 eV": 70, "1 eV": 60, "1.25 eV": 43, "1.5 eV": 31, "2 eV": 19, "3 eV": 16, "5 eV": 11}, "plasmonic_quality_−ε1/ε2_at_633_nm": 0.03, "colour_CIELAB": {"L*": 77, "a*": 2, "b*": 1, "C*": 2}, "sunlight_absorbed_by_an_opaque_piece_percent": 40, "daylight_through_a_10_nm_film_percent": 24, "width_of_hyperbolic_range_eV": 0.0, "absorption_of_a_small_sphere_in_water_um2_per_um3": {"400 to 700 nm": 14, "700 to 1350 nm": 4.3}, "mean_interband_ε2_from_800_to_2500_nm": 52}, "ground_state": {"method": "r²SCAN", "program": "dft", "energy_above_hull_meV_per_atom": 39, "magnetic_order": "none"}, "notes_on_the_results": {"notes": ["The free electrons' plasma energy is 3.41 eV (3.8 across c and 2.4 along c). The plasmon is given for light polarised across c, where the crystal conducts best. That polarisation's ε₁ first rises through zero at 0.53 eV, but with an ε₂ of 50 that is too damped to count as a plasmon. The lowest zero that is sharp, or has little loss, is the plasmon at 20.00 eV.", "Up to 8 eV, the mean ε₂ of the transitions between bands has local peaks of 72 at 0.8 eV and 12 at 6.5 eV. For light polarised across c, the ε₂ of the transitions between bands is already over 1 at 0.3 eV, the lowest energy that is looked at, so no onset is given. A clear window, in which it stays under 1 just above the plasmon, is looked for only where the plasmon lies under 5 eV.", "Between 0.5 and 5 eV, a small sphere of it in water absorbs with its most prominent peak at 3.66 eV, where its cross-section for each volume is 42 μm² per μm³ and ε is −0.92 + 7.7i for the polarisation that absorbs most. The sphere's plasmon needs ε₁ near −3.5 and a small ε₂.", "From 2.77 eV to 3.26 eV, ε₁ is negative for one polarisation and positive for another, and that is the widest of several such stretches. But to count as hyperbolic it has to be larger in size than ε₂ in both, and no such range is 0.05 eV wide. Within that stretch it comes nearest at 2.92 eV, where ε is −3.8 + 18i across c and 3.2 + 16i along c."]}, "run_times": {"this_property": ["r²SCAN single point with independent-particle optics (8 atoms, 676 k-points, 106 bands, k·p interpolation between the k-points): 77 s on 4 vCPUs (Intel Xeon)."]}}